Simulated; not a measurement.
{"property": "XPS core-level shifts at a defect", "host": "α-quartz SiO₂", "formula": "SiO2", "space_group": "P3_221", "defect": "Be on a site of Si", "symbol": "Be_Si(-2)", "charge": -2, "series": ["Core-level shifts of the host's atoms around a guest on a site of Si in α-quartz SiO₂"], "method": "Every value is calculated by DFT, and not measured, in the plane-wave PAW program VASP 6.6.1. The cell has 144 sites, on a lattice from r²SCAN in our DFT code, with one mean-value k-point, a cutoff of 410 eV and the PAW files Be_GW, O and Si_GW. The start is the lowest state of this charge in an earlier search of many sites, shapes and spins, in r²SCAN and HSE06. Its relaxation is in the meta-GGA r²SCAN, as a closed shell. That state's bonds, charges and core levels are used to choose at most three atoms, within 5.5 Å of the defect. On that structure, r²SCAN, the screened hybrid HSE06 and the GGA PBEsol give each one's binding energy as the difference of two total energies (ΔSCF), without and with a whole core hole. Its electron leaves the cell, the valence electrons relax, and the atoms and the other core electrons are held. The hole has no spin, and there is no spin–orbit coupling. Such an energy holds a constant of the PAW file, so only its shift is given, from a reference in the same supercell. Our own code aligns each cell with the perfect one by its far atoms' core levels, and takes out the potential of a charged defect's images, as Kumagai and Oba's point charges (Phys. Rev. B 89, 195205) in the crystal's calculated static permittivity. Bader charges are from critic2, with the smooth valence density summed in the whole density's basins, so they can differ from all-electron ones. The warm-ups start from neutral atoms' density, which in a charged cell draws a harmless warning from VASP's mixer (BRMIX).", "definitions": "A positive shift is to a higher binding energy. It's that between two peaks of one sample, with one Fermi level, in the limit of few defects. A defect that moves the Fermi level also moves all the peaks together, which isn't counted. A charged defect's own potential is counted, with no screening by free carriers or by a nearby defect of the other sign. The initial-state part is from the Kohn–Sham core level in the ground state, and the screening part is the rest, which is negative where the electrons screen the hole better than at the reference. The final state is the one that an SCF with a closed shell reached, and there are no satellites, widths or intensities. Few atoms lie beside a dilute defect, so a shift doesn't show that its peak could be seen. A small v is a vacancy.", "lab_check": "This method missed its lab check, whose mark was a mean miss of 25%. On 36 shifts of a host's atom with one or two known bonds changed, r²SCAN's mean miss was 0.63 eV, or 56% of the measured shifts' mean size (59% in HSE06 and 52% in PBEsol). Of the 34 that were measured at 0.3 eV or more, it gave 33 the right sign and 1 almost no shift, but it gave the smaller shift of Si–H in silicon the wrong sign. All are lines of O, C, Si, Ge or As, so no metal's line was checked, and none was measured at a lone defect in a bulk crystal. They are of the same bond at a surface, at an interface or in a film, where its strain, screening and charge differ. Our shift was too large in 13 of the 14 where our defect was charged (mostly O–H), and too small in 15 of the 22 where it was neutral. On 6 shifts between two forms of a guest, mostly in heavily doped or implanted samples, r²SCAN's mean miss was 2.55 eV (89%), with every sign right. Most of that miss is from two shifts in SiO₂ between forms of opposite charge, which it made about 2.5 times too large.", "known_error": "In our tests in r²SCAN, a cell about twice as large moved 35 shifts at 16 charged defects by a mean 0.02 eV (1.5% of their mean size) and at most 0.08, and 12 shifts at 6 neutral ones by a mean 0.04 eV (6%) and at most 0.15, at a deep defect in silicon. A cutoff of 600 eV with harder PAW files for the light elements moved 20 shifts by a mean 0.01 eV (0.7%). Like atoms' core levels in the perfect cells differ by up to 0.04 eV, and mostly by under 0.01, so a shift of under 0.1 eV means little. Searching 47 defects again, with three times the random moves, found a state that was over 0.1 eV lower at 5 of their 154 stable charges (3%), all in oxides.", "notes": ["Be's own line isn't given, as this defect is the reference for Be's other forms in this crystal.", "In our tests on a few gas molecules, the frozen core of this PAW file for Si made Si 2p shifts about 10% larger than all-electron ΔSCF's in PySCF with bonds to F or Cl, and about 20% with bonds to O."], "lines": [{"line": "O 1s", "atom": "O5", "which": "the O whose bonds the defect changes most, or one of several such, which is on or near a site of its own, 1.6 Å from the nearest part of the defect", "neighbours_in_r²SCAN": "1 Si at 1.55 Å and 1 Be at 1.64 Å", "Bader_charge_in_r²SCAN_e": -1.6, "against": "the line of O in the perfect crystal", "shift_eV": {"r²SCAN": -4.37, "HSE06": -4.4, "PBEsol": -4.23}, "agreement_between_methods": "The three methods agree on the sign. They span 0.17 eV, or 4% of their mean size.", "parts_in_r²SCAN_eV": {"initial_state": -4.11, "screening": -0.26}, "alignment_and_images_included_in_r²SCAN_eV": -1.52, "reference_sites_in_r²SCAN": [{"neighbours": "2 Si at 1.61 to 1.62 Å", "Bader_charge_e": -1.62}]}, {"line": "Si 2p", "atom": "Si6", "which": "of the Si at and around the defect, the one with the largest initial-state shift, which is on or near a site of its own, 3.0 Å from the nearest part of the defect", "neighbours_in_r²SCAN": "4 O at 1.56 to 1.65 Å", "Bader_charge_in_r²SCAN_e": 3.2, "against": "the line of Si in the perfect crystal", "shift_eV": {"r²SCAN": -2.62, "HSE06": -2.63, "PBEsol": -2.56}, "agreement_between_methods": "The three methods agree on the sign. They span 0.07 eV, or 3% of their mean size.", "parts_in_r²SCAN_eV": {"initial_state": -2.58, "screening": -0.04}, "alignment_and_images_included_in_r²SCAN_eV": -1.48, "reference_sites_in_r²SCAN": [{"neighbours": "4 O at 1.61 to 1.62 Å", "Bader_charge_e": 3.23}]}], "structure_in_r²SCAN": {"shape": "One Be lies on a 4-fold site of Si, with 4 O at 1.62 to 1.64 Å.", "largest_force_eV_per_Å": 0.02, "triplet_above_the_closed_shell_at_this_structure_and_k_point_eV": 5.58, "nearest_and_most_shifted_atoms": {"columns": "atom, x, y and z (Å from the defect's middle), Bader charge (e), and initial-state shift (eV; O 1s and Si 2p) from its own site in the perfect crystal, or for one of the defect's own atoms from its reference", "rows": ["Be1 0.000 0.000 0.000 +1.74 –", "O2 1.529 0.198 0.510 -1.61 -4.10", "O3 -0.597 1.421 -0.512 -1.60 -4.09", "O4 -0.040 -1.071 -1.236 -1.61 -4.11", "O5 -0.906 -0.574 1.237 -1.60 -4.11", "Si6 2.386 -0.291 1.713 +3.20 -2.58", "Si7 -1.442 1.919 -1.718 +3.20 -2.57", "Si8 0.880 -2.207 -1.763 +3.21 -2.55", "Si9 -2.346 -0.343 1.773 +3.21 -2.56", "O10 1.877 -2.895 -0.647 -1.62 -1.84", "O11 -3.451 0.164 0.662 -1.62 -1.85", "O12 1.930 -1.690 2.435 -1.62 -1.87", "O13 -2.434 0.829 -2.440 -1.62 -1.85", "O14 -0.557 2.585 2.485 -1.61 -1.52", "O15 2.529 0.789 -2.497 -1.62 -1.51", "O16 -2.444 0.781 2.984 -1.62 -1.81"]}, "primitive_cell_Å": ["4.9192 0.0000 0.0000", "-2.4596 4.2602 0.0000", "0.0000 0.0000 5.4160"], "supercell_matrix": [[-2, 1, 0], [-2, -3, 0], [2, 1, 2]], "nearest_image_Å": 13}, "run_times": ["r²SCAN relaxation in VASP, with core levels and a triplet's single point (144 atoms): 1,968 s on 16 vCPUs (AMD EPYC).", "r²SCAN relaxation of the perfect cell in VASP, with core levels and Bader charges (144 atoms): 271 s on 16 vCPUs (Intel Xeon).", "r²SCAN single point in VASP, and its Bader charges in critic2, 2 runs (144 atoms): 191 to 248 s each on 16 vCPUs (AMD EPYC).", "r²SCAN single points without a core hole and with each, in VASP, from a semilocal warm-up, 3 runs (144 atoms): 248 to 840 s each on 16 vCPUs (AMD EPYC, Intel Xeon).", "HSE06 single point without a core hole, in VASP, from a semilocal warm-up, 2 runs (144 atoms): 608 to 663 s each on 16 vCPUs (AMD EPYC).", "HSE06 single point with a core hole, in VASP, from a semilocal warm-up, 4 runs (144 atoms): 586 to 1,044 s each on 16 vCPUs (AMD EPYC).", "PBEsol single points without a core hole and with each, in VASP, from a semilocal warm-up, 3 runs (144 atoms): 152 to 211 s each on 16 vCPUs (AMD EPYC).", "PBEsol single point without a core hole, in VASP, from a semilocal warm-up (144 atoms): 74 s on 16 vCPUs (Intel Xeon)."]}